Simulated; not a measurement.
{"formula": "NiIn", "space_group": "P6/mmm", "property": "optical response and colour of a metal", "method": {"name": "r²SCAN", "program": "dft", "known_error": "In our tests on 21 metals, its reflectance near 633 nm missed the measured one by 4 percentage points in the median, but by 19 to 28 in copper, TiN and AuAl₂, and in an earlier test by 38 in VN."}, "notes": ["The spectrum is that of independent particles, without local fields or spin–orbit coupling. The free electrons' damping isn't calculated, but taken as 0.1 eV. The transitions between bands are smeared by 0.1 eV, and their lifetimes, which would smooth peaks and dips, are left out.", "A reflectance is a flat surface's at normal incidence, and the colour is that of its mirror reflection in daylight. They and ε are means over polarisations. The film is free-standing and has that mean ε, and the sunlight is AM1.5G. The sphere is far smaller than the wavelength, and a value for a range is a mean over photon energy.", "The lowest plasmon is taken as the first energy at which ε₁ rises through zero with an ε₂ under 2, or under 5 if that zero is sharp. The strongest peak of energy loss can lie far higher. Over 8 eV ε₁ often grazes zero, so the plasmon can be many eV wide, and another zero could have counted. Its energy hasn't been tested against measurement."], "caution": "The crystal's structure or ground state is in some doubt; see the notes after the results.", "values": {"unscreened_plasma_energy_of_free_electrons_eV": 5.17, "least_unscreened_plasma_energy_over_polarisations_eV": 3.0, "polarisation_of_plasmon_and_onset": "along c", "lowest_plasmon_eV": 12.22, "interband_onset_eV": null, "reflectance_percent": {"450 nm": 45, "550 nm": 56, "633 nm": 59, "650 nm": 60}, "permittivity_at_633_nm": {"ε1": -5.2, "ε2": 15}, "interband_ε2": {"0.5 eV": 32, "0.75 eV": 36, "1 eV": 39, "1.25 eV": 29, "1.5 eV": 21, "2 eV": 15, "3 eV": 10, "5 eV": 8.1}, "plasmonic_quality_−ε1/ε2_at_633_nm": 0.34, "colour_CIELAB": {"L*": 79, "a*": 1, "b*": 10, "C*": 10}, "sunlight_absorbed_by_an_opaque_piece_percent": 38, "daylight_through_a_10_nm_film_percent": 33, "width_of_hyperbolic_range_eV": 0.0, "absorption_of_a_small_sphere_in_water_um2_per_um3": {"400 to 700 nm": 21, "700 to 1350 nm": 4.5}, "mean_interband_ε2_from_800_to_2500_nm": 32}, "structure": {"cell": {"a": 5.222, "c": 4.323}, "sites": [["Ni", "3f", 0.5, 0, 0], ["In", "1a", 0, 0, 0], ["In", "2d", "1/3", "2/3", 0.5]], "relaxed_in": "r²SCAN", "starting_structure": "a calculated one from the Materials Project"}, "ground_state": {"method": "r²SCAN", "program": "dft", "energy_above_hull_meV_per_atom": 0, "magnetic_order": "none"}, "notes_on_the_results": {"notes": ["The free electrons' plasma energy is 5.17 eV (3.0 across c and 7.9 along c). The plasmon is given for light polarised along c, where the crystal conducts best. That polarisation's ε₁ first rises through zero at 3.09 eV, but with an ε₂ of 8.0 that is too damped to count as a plasmon. The lowest zero that is sharp, or has little loss, is the plasmon at 12.22 eV.", "Up to 8 eV, the mean ε₂ of the transitions between bands has a local peak of 39 at 0.9 eV. For light polarised along c, the ε₂ of the transitions between bands is already over 1 at 0.3 eV, the lowest energy that is looked at, so no onset is given. A clear window, in which it stays under 1 just above the plasmon, is looked for only where the plasmon lies under 5 eV.", "At 633 nm, by axis, ε is −2.5 + 18i across c and −10 + 11i along c. Depending on the polarisation, it reflects 55% across c and 69% along c, a contrast of 14 points.", "The absorption of a small sphere of it in water has no strong, clear peak between 0.5 and 5 eV, but rises to 67 μm² per μm³ by 5 eV. The sphere's plasmon needs ε₁ near −3.5 and a small ε₂.", "From 0.36 eV to 1.06 eV, ε₁ is negative for one polarisation and positive for another, and that is the widest of several such stretches. But to count as hyperbolic it has to be larger in size than ε₂ in both, and no such range is 0.05 eV wide. Within that stretch it comes nearest at 0.66 eV, where ε is 23 + 48i across c and −125 + 32i along c.", "The remaining notes are on the crystal's structure and ground state.", "Learned potentials relaxed some other structures of this formula and put them higher, and DFT didn't calculate them, so one may still be lower."]}, "run_times": {"this_property": ["r²SCAN single point with independent-particle optics (6 atoms, 810 k-points, 46 empty bands): 9.4 min on 4 vCPUs (AMD EPYC)."]}}